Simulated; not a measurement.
{"formula": "CrNi2Ir", "space_group": "I-4m2", "property": "altermagnetism and spin splitting", "method": {"name": "r²SCAN", "program": "dft", "known_error": "Its classing of a given order agreed with a second analysis for all 137 antiferromagnets in our tests, so it is as sure as the calculated order and structure."}, "notes": ["The values leave out spin–orbit coupling.", "The remaining notes are on the crystal's structure and ground state.", "r²SCAN puts the magnetic metals Cr, Fe and Co too low in energy beside many of their compounds, so one that has been made can seem unstable, most of all where that element is among its competing phases.", "r²SCAN can give a metal moments that are too large, or that the real one lacks, and can choose the wrong order."], "values": {"is_altermagnet": false, "largest_spin_moment_within_a_sphere_μB": 2.25}, "structure": {"cell": {"a": 3.621, "c": 7.285}, "sites": [["Cr", "2a", 0, 0, 0], ["Ni", "2b", 0, 0, 0.5], ["Ni", "2c", 0, 0.5, 0.25], ["Ir", "2d", 0, 0.5, 0.75]], "relaxed_in": "r²SCAN", "starting_structure": "a calculated one from the Alexandria database"}, "ground_state": {"method": "r²SCAN", "program": "dft", "energy_above_hull_meV_per_atom": 42, "magnetic_order": "antiferromagnetic"}, "notes_on_the_results": {"notes": ["In the calculated order, spins are opposed in half of the Cr–Ni1 pairs at 2.56 Å and in all of the Cr–Cr pairs at 3.62 Å. An element's sites are numbered as they come in the structure. The real crystal's pattern can be another.", "It isn't an altermagnet, since a translation takes one spin's atoms to the other's, which makes the two spins' bands the same at every k-point. None of the orders that were searched is one."]}}